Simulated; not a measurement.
{"title": "The residual resistivity of amorphous HfAl", "composition, at.%": {"Hf": 50.0, "Al": 50.0}, "the perfect crystal": "HfAl (CrB type), Cmcm (63)", "series": ["The residual resistivity of amorphous Hf–Al", "The residual resistivity of HfAl (CrB type) as it loses its order", "The residual resistivity of amorphous aluminides"], "method": "The Kubo–Greenwood formula, summed by our own script on the levels and velocities of plane-wave PAW DFT in VASP 6.6.1, in r²SCAN, PBEsol and LDA, all on structures that PBEsol relaxed at 400 eV on 2×2×2 k-points. Each method has one self-consistent run on each cell, on 8 other inequivalent k-points, at 400 eV, with a Gaussian smearing of 0.1 eV and the PBE PAW datasets Al and Hf_pv. The runs have no spin, and no moments were tried. A periodic cell conducts perfectly by itself, so each one's conductivity, as a mean over directions, was summed with an added scattering rate η of 0.1 to 0.5 eV (a Lorentzian's half width), and fitted to 1/(ρ + aη) + cη. The result is the cells' mean ρ, and the extrapolation is our own. The atoms are at rest, so it leaves out phonons, as well as grain boundaries, surfaces, spin–orbit coupling and localisation beyond the cell.", "structures found by": "Three glasses of 140 atoms in a cube were quenched on the learned potential PET-MAD-XS, which has no spin, with every mass set to 40 u. Each random packing was held at 4200 K for 4 ps, cooled to 1260 K at a fixed volume, in 20 ps, and then further at zero pressure. The learned potential PET-MAD relaxed its atoms, and PBEsol then relaxed those and its volume. That is a far faster quench than any real one, and a deposited film may be less dense, differently ordered, partly crystalline or of several phases.", "our tests": "We haven't tested the size of the glass's cell, or the speed of its quench.", "lab check": "This method missed its lab check on glasses. r²SCAN (or PBEsol, for one with moments) was off by a factor of 1.5 on average, where our limit for passing is 1.35, against the measured resistivities of 14 amorphous alloys of transition metals with Si, Al or N. It was too low for 12 of them, and sevenfold too low for the richest in Si. It also put two of Ti with Si in the wrong order, among three pairs that differ only in composition. All were of two elements, only one had N, and none had Cu, Ru, Rh, Ir, B, C, O or two transition metals.", "results": {"r²SCAN": {"the residual resistivity, in µΩ·cm": 199, "the same from each cell alone, µΩ·cm": [199, 207, 191], "the same from η of 0.2 to 0.6 eV, µΩ·cm": 198, "states at the Fermi level, per eV and atom": 0.63, "the perfect crystal's states there": 0.48, "energy over the perfect crystal, eV per atom": 0.216}, "PBEsol": {"the residual resistivity, in µΩ·cm": 187, "the same from each cell alone, µΩ·cm": [187, 193, 181], "the same from η of 0.2 to 0.6 eV, µΩ·cm": 186, "states at the Fermi level, per eV and atom": 0.7, "the perfect crystal's states there": 0.53, "energy over the perfect crystal, eV per atom": 0.193}, "LDA": {"the residual resistivity, in µΩ·cm": 184, "the same from each cell alone, µΩ·cm": [185, 189, 179], "the same from η of 0.2 to 0.6 eV, µΩ·cm": 184, "states at the Fermi level, per eV and atom": 0.7, "the perfect crystal's states there": 0.55, "energy over the perfect crystal, eV per atom": 0.191}}, "the methods' range, as % of their mean": 8, "each element's rough share of the states at the Fermi level within the atoms' spheres, in r²SCAN, %": {"Hf": 92, "Al": 8}, "the relaxed cells, in PBEsol": {"density, g/cm³": 9.03, "the perfect crystal's density, g/cm³": 9.23, "swelling over the perfect crystal with as many atoms, % by volume (unsure by 0.5 points or more)": 2.2, "shortest and typical distance from an atom of the first element to the nearest of the second, Å": {"Al–Al": [2.46, 2.61], "Al–Hf": [2.62, 2.79], "Hf–Hf": [2.66, 2.98]}}, "the first cell": {"vectors, Å": [[13.824, 0.0, 0.0], [0.0, 13.824, 0.0], [0.0, 0.0, 13.824]], "atoms, Å": [["Al", 0.98, 11.28, 3.19], ["Al", 1.98, 7.48, 1.85], ["Al", 12.65, 1.61, 5.55], ["Al", 10.49, 2.13, 7.0], ["Al", 10.09, 0.08, 13.33], ["Al", 8.67, 12.14, 6.69], ["Al", 3.23, 2.93, 8.35], ["Al", 7.58, 10.68, 11.12], ["Al", 4.38, 7.97, 8.99], ["Al", 7.7, 12.71, 4.23], ["Al", 5.1, 10.38, 1.7], ["Al", 6.44, 1.92, 13.59], ["Al", 1.73, 6.93, 9.11], ["Al", 0.49, 3.64, 13.68], ["Al", 5.19, 5.84, 12.97], ["Al", 6.36, 5.14, 6.87], ["Al", 12.73, 13.31, 13.07], ["Al", 11.98, 7.9, 3.31], ["Al", 2.49, 10.11, 1.45], ["Al", 7.05, 1.25, 9.78], ["Al", 9.59, 8.5, 4.24], ["Al", 11.52, 1.18, 2.49], ["Al", 4.19, 11.71, 13.53], ["Al", 13.49, 2.74, 11.02], ["Al", 9.6, 1.65, 9.3], ["Al", 6.1, 12.57, 6.34], ["Al", 6.27, 3.86, 11.42], ["Al", 8.75, 4.92, 10.96], ["Al", 0.74, 8.04, 13.18], ["Al", 4.72, 1.51, 1.92], ["Al", 10.58, 5.93, 7.67], ["Al", 0.79, 6.29, 6.57], ["Al", 1.72, 4.8, 1.9], ["Al", 6.44, 6.01, 9.24], ["Al", 9.04, 4.59, 2.45], ["Al", 0.61, 12.47, 11.26], ["Al", 2.68, 1.2, 4.3], ["Al", 1.66, 3.88, 5.83], ["Al", 2.65, 12.66, 8.11], ["Al", 0.16, 8.82, 7.78], ["Al", 13.35, 10.66, 12.96], ["Al", 5.5, 7.69, 6.45], ["Al", 10.64, 9.97, 1.96], ["Al", 9.73, 9.61, 6.67], ["Al", 9.74, 9.16, 11.14], ["Al", 8.83, 7.04, 9.42], ["Al", 9.36, 10.9, 9.03], ["Al", 5.51, 11.44, 3.99], ["Al", 5.36, 5.41, 4.51], ["Al", 7.92, 4.13, 5.12], ["Al", 2.82, 7.95, 11.21], ["Al", 8.93, 6.94, 12.68], ["Al", 8.81, 9.28, 13.69], ["Al", 8.14, 12.04, 13.56], ["Al", 4.05, 0.44, 13.5], ["Al", 3.43, 12.83, 5.61], ["Al", 8.15, 1.32, 3.62], ["Al", 12.87, 12.93, 6.04], ["Al", 5.73, 3.37, 8.78], ["Al", 3.19, 10.32, 4.5], ["Al", 11.07, 6.63, 10.83], ["Al", 9.59, 11.06, 4.35], ["Al", 2.17, 1.55, 1.62], ["Al", 2.07, 3.54, 11.4], ["Al", 13.63, 1.08, 1.1], ["Al", 6.29, 10.09, 13.28], ["Al", 12.18, 10.71, 7.29], ["Al", 11.59, 3.96, 1.97], ["Al", 12.93, 1.76, 8.34], ["Al", 12.89, 6.34, 8.76], ["Hf", 6.47, 3.46, 2.58], ["Hf", 4.8, 0.62, 7.99], ["Hf", 8.62, 4.04, 8.05], ["Hf", 0.23, 0.0, 3.68], ["Hf", 10.42, 2.92, 4.37], ["Hf", 7.15, 9.15, 8.61], ["Hf", 10.75, 4.96, 13.15], ["Hf", 9.11, 2.23, 1.09], ["Hf", 2.72, 8.38, 6.55], ["Hf", 10.71, 11.22, 13.16], ["Hf", 3.89, 5.36, 10.43], ["Hf", 2.72, 6.27, 4.42], ["Hf", 6.28, 13.2, 11.88], ["Hf", 10.82, 13.21, 8.13], ["Hf", 2.08, 10.13, 9.29], ["Hf", 11.93, 0.43, 10.68], ["Hf", 12.56, 4.21, 6.56], ["Hf", 10.43, 13.72, 4.86], ["Hf", 7.14, 9.84, 5.59], ["Hf", 11.65, 8.18, 13.11], ["Hf", 13.78, 12.69, 8.62], ["Hf", 13.4, 5.66, 4.0], ["Hf", 6.75, 7.6, 0.87], ["Hf", 11.13, 8.61, 8.81], ["Hf", 4.54, 10.51, 7.51], ["Hf", 9.9, 7.13, 1.55], ["Hf", 7.67, 4.65, 13.8], ["Hf", 4.81, 10.26, 10.75], ["Hf", 7.69, 1.22, 6.65], ["Hf", 4.48, 5.86, 1.87], ["Hf", 3.62, 5.53, 7.3], ["Hf", 1.32, 12.53, 0.54], ["Hf", 12.34, 12.3, 1.79], ["Hf", 5.43, 0.64, 4.38], ["Hf", 13.16, 6.16, 0.98], ["Hf", 7.57, 6.73, 3.5], ["Hf", 4.86, 2.93, 5.98], ["Hf", 3.88, 3.39, 13.78], ["Hf", 5.0, 8.33, 3.6], ["Hf", 11.83, 11.28, 10.38], ["Hf", 8.35, 7.1, 6.53], ["Hf", 12.36, 10.63, 4.33], ["Hf", 0.81, 4.13, 8.76], ["Hf", 8.91, 2.34, 11.92], ["Hf", 10.35, 5.79, 4.62], ["Hf", 13.44, 9.42, 1.58], ["Hf", 1.66, 1.08, 9.68], ["Hf", 1.41, 1.09, 12.57], ["Hf", 13.53, 8.75, 10.66], ["Hf", 9.49, 12.77, 2.08], ["Hf", 6.54, 7.83, 11.42], ["Hf", 9.13, 13.11, 10.78], ["Hf", 1.41, 1.09, 6.75], ["Hf", 3.44, 12.83, 10.88], ["Hf", 3.46, 12.78, 2.62], ["Hf", 3.56, 3.54, 3.42], ["Hf", 11.34, 3.92, 9.77], ["Hf", 7.77, 10.02, 2.43], ["Hf", 2.35, 5.82, 13.18], ["Hf", 1.19, 11.06, 6.23], ["Hf", 6.78, 12.26, 8.96], ["Hf", 0.76, 8.56, 4.33], ["Hf", 0.16, 2.93, 3.45], ["Hf", 4.07, 8.37, 13.69], ["Hf", 4.36, 1.81, 10.99], ["Hf", 11.77, 2.3, 13.19], ["Hf", 13.62, 5.66, 11.52], ["Hf", 12.02, 7.81, 6.09], ["Hf", 6.43, 13.18, 1.6], ["Hf", 2.15, 10.35, 12.28]]}, "run_times": ["melting and quenching, on the learned potential PET-MAD-XS, 3 runs (140 atoms): 484 to 1,081 s each on 4 vCPUs (AMD EPYC, Intel Xeon).", "relaxations with the learned potential PET-MAD, and not DFT, 4 runs (140 to 192 atoms): 22 to 82 s each on 4 vCPUs (Intel Xeon).", "PBEsol relaxation, in VASP, 5 runs (140 to 192 atoms): 558 to 2,261 s each on 32 vCPUs (AMD EPYC, Intel Xeon).", "r²SCAN single point with optical matrix elements, in VASP, 6 runs (140 to 192 atoms): 1,490 to 4,123 s each on 32 vCPUs (AMD EPYC).", "PBEsol single point with optical matrix elements, in VASP, 6 runs (140 to 192 atoms): 840 to 2,196 s each on 32 vCPUs (AMD EPYC).", "LDA single point with optical matrix elements, in VASP, 6 runs (140 to 192 atoms): 707 to 1,904 s each on 32 vCPUs (AMD EPYC, Intel Xeon)."]}